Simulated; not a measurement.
{"formula": "Nb6VMo5", "space_group": "Immm", "property": "plasma frequency and Fermi velocity", "method": {"name": "r²SCAN", "program": "The DFT code and BoltzTraP2 26.3.1", "known_error": "In our tests on 28 metals, its plasma frequencies missed the measured ones by 13% in the median and were mostly too high, most of all in the magnets Fe and FeSn, at 1.7 and 2.6 times the measured."}, "notes": ["The sums over the Fermi surface are at 300 K, without spin–orbit coupling, averaged over magnetic domains. The plasma frequency is Drude's, unscreened. All electrons are taken to have one mean free path λ, which isn't calculated. Correlations that make electrons heavier are left out.", "These are the figures of the magnetic order that is given, and can change much with that order.", "The remaining notes are on the crystal's structure and ground state.", "r²SCAN can give a metal moments that are too large, or that the real one lacks, and can choose the wrong order."], "caution": "Some of these results are doubtful; see the notes after them.", "structure": {"cell": {"a": 4.545, "b": 6.422, "c": 13.662}, "sites": [["Nb", "4g", 0, 0.2516, 0], ["Nb", "8l", 0, 0.2492, 0.3325], ["V", "2b", 0, 0.5, 0.5], ["Mo", "2c", 0.5, 0.5, 0], ["Mo", "4i", 0, 0, 0.164], ["Mo", "4j", 0.5, 0, 0.3329]], "relaxed_in": "r²SCAN", "starting_structure": "a calculated one from the Alexandria database"}, "values": {"plasma_frequency_eV": 4.96, "rms_fermi_velocity_1e5_m_per_s": 4.97, "resistivity_times_mean_free_path_1e-16_ohm_m2": 10.8, "lowest_plasma_frequency_eV": 4.6, "highest_plasma_frequency_eV": 5.35, "resistivity_times_mean_free_path_along_best_axis_1e-16_ohm_m2": 9.4, "resistivity_times_mean_free_path_along_worst_axis_1e-16_ohm_m2": 12.3}, "ground_state": {"method": "r²SCAN", "program": "dft", "energy_above_hull_meV_per_atom": 15, "magnetic_order": "antiferromagnetic"}, "notes_on_the_results": {"notes": ["The plasma frequency is 5.35 eV along c, 4.90 along b and 4.60 along a, with a root mean square of 4.96. On their own k-mesh, these sums have 0.63 states per eV and atom at the Fermi level.", "The resistivity times λ is 9.40 × 10⁻¹⁶ Ω m² along c, 11.1 along b and 12.3 along a, with a harmonic mean of 10.8.", "These figures aren't quite converged: between the two densest k-meshes that were used, the lowest, the middle and the highest plasma frequency differ by 0.18, 0.26 and 0.16 eV, and their root mean square by 4%.", "A check of the slopes at some points suggests that the interpolation makes the plasma frequency about 5% too low.", "The remaining notes are on the crystal's structure and ground state.", "In its magnetic order, a distortion strains the crystal by up to 0.3%, which is averaged out in the structure that is given."]}, "run_times": {"this_property": ["r²SCAN single point with band energies, 55 runs (24 atoms, 288 k-points, spin-polarised): from 1.9 min (bands at 296 k-points) to 3.5 min (bands at 160 k-points) on 16 vCPUs, summing to 2.3 h.", "BoltzTraP2, band interpolation and Boltzmann transport, 5 runs (24 atoms): from 6 s (30 bands, 58 irreducible k-points) to 60 s (34 bands, 2,999 irreducible k-points) on 4 vCPUs (AMD EPYC), summing to 95 s.", "BoltzTraP2, band interpolation and Boltzmann transport (24 atoms, 34 bands, 8,004 irreducible k-points): 3.7 min on 32 vCPUs (AMD EPYC).", "Together these used 39 vCPU-hours."]}}